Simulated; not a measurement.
{"material": "Ce(001) on ZrC(001) (rock salt structure)", "family": "metal films on conducting carbides and nitrides", "design": {"metal": "Ce(001)", "substrate": "ZrC(001)"}, "method": "The DFT code. r²SCAN+rVV10 with PAW at 450 eV, with spin where the film is Fe, Co, Ni or Cr. A film of four planes (six for Ga, Sb and Bi) is strained to share a cell with the ceramic's slab, usually of up to 140 atoms. PET-MAD picks the best of 16 placings, and DFT relaxes the ceramic's upper half and the film's two nearest planes, with the rest of the film rigid. Each material's crystal and surface energy were calculated once beforehand, and aren't among a design's timed runs.", "check_against_measurements": {"summary": "The work of adhesion was compared with published wetting, mostly read at second hand (Samsonov 1980, Xiao 1996, Nicholas 1998, Frage 2002, and others). Nearly all is of liquid drops, whose works were divided by 0.78, the median ratio of the liquids' measured tensions to the calculated surface energies. Only six pairs on these crystals were scored, too few for a verdict. Changes between Ag, Cu, Co and Ni on TiN were 0.89 J/m² off, against 1.68 for predicting none. The one change of substrate was 2.7 J/m² off, against a single doubtful angle for Co on ZrN, so the least change is supported only for a change of metal. On TiN and TiC, Ag, Cu, Co and Sn came out 0.5 to 1.2 J/m² too high. Pairs that reacted in the laboratory or were disputed were left out, though some are allowed here, such as Co on TiC. The angle was not scored, and the height is unchecked. Those six are all on the rock salt structure. Two that were found later, Cu on Mo₂C and Ag on Ti₂SnC, were missed by 0.1 and 0.2 J/m². The second was calculated to wet fully, so its value is just twice silver's surface energy. The other structures are unchecked, as are films of Sb, Bi and compounds.", "properties": {"work of adhesion": {"bar": "missed, with an error in a change of 1.30 J/m² where at most 0.45 was allowed, on 4 independent changes where 8 were needed", "least_change_taken_as_resolved": "1.5 J/m²"}}}, "no_result": "A structure did not settle.", "run_times": ["search of a film's placings with PET-MAD (112 atoms): 87 s on 16 vCPUs (AMD EPYC).", "r²SCAN+rVV10 relaxation of a slab, 9 runs (40 to 112 atoms): 4,056 to 8,242 s each on 16 vCPUs (AMD EPYC, Intel Xeon).", "r²SCAN+rVV10 relaxation of a slab (72 atoms): 75 s on 16 vCPUs (Intel Xeon)."]}